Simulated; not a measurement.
{"subject": "Diffusion of one Co adatom on Ru(0001) with a quarter monolayer of Cl", "series": ["Adatoms on Ru(0001) with a quarter monolayer of Cl, in which the adatom changes", "Co adatoms on Ru(0001), with a quarter monolayer of an adsorbate, in which the adsorbate changes"], "substrate": "The cell has Ru₆₄Cl₄ and one adatom, in 10.79 × 10.79 Å at 60°, and is 23.5 Å high. It was cut from the hcp crystal (a = 2.697 Å in r²SCAN+rVV10, and r²SCAN+rVV10's c/a of 1.577), with close-packed rows along x, and its lowest 32 atoms are held. The added element's arrangement is a chosen model, p(2×2) and begun in the hcp hollows, and wasn't compared with others, such as mixed, clustered or misfitted ones. The clean slab was relaxed in each semilocal method, also from one random shake, which found nothing lower by over 0.02 eV. The lowest site's slab was also relaxed without its adatom. It ended under that clean slab, by 0.43 eV in r²SCAN+rVV10 (with atoms moved by up to 1.6 Å), 0.50 eV in PBEsol (with atoms moved by up to 1.6 Å) and 0.38 eV in RPBE (with atoms moved by up to 1.6 Å). So there adsorption energies count from that reconstructed layer, which this cell's size may select, and whose arrangement the site may or may not share. The clean surface's other values, the changes from it and the names of places are of the first structure. No other reconstruction was tried, whatever the real face does.", "method": {"r²SCAN+rVV10": "Plane-wave PAW in the DFT code, with a cutoff of 510 eV (the middle of a smooth one), 3 × 3 k-points centred on Γ, Gaussian smearing of 0.15 eV extrapolated to zero, and a dipole correction. Spin is collinear, with a free moment. Each site and saddle is converged to 0.03 eV/Å on DFT's own forces, and each saddle's DFT curvature along its path is negative or nearly zero, unless a doubt says otherwise. Forces had an SCF tolerance of 1e-6 eV an atom, which is looser than the default. Each energy had the default, and the program's search for lower electronic states. In a magnetic slab that search keeps the order of the slab's moments.", "PBEsol": "Converged in the same way at its own lattice constant (-0.2%), with a cutoff of 420 eV. r²SCAN+rVV10's points didn't give its barriers, so it had a search of its own, from those paths.", "RPBE": "Converged in the same way at its own lattice constant (+1.4%), with a cutoff of 420 eV. r²SCAN+rVV10's points didn't give its barriers, so it had a search of its own, from those paths.", "search": "The learned potential PET-OMat-S v1.0.0, corrected to this case's 416 r²SCAN+rVV10 points, proposed the structures. From 10 unlike places it found 36 sites and traced 204 paths between sites. Exchange with the surface's atoms isn't covered. Every energy here is DFT's, but which sites a saddle joins, and the stability of each point in other directions, rest on that corrected potential.", "left_out": "The energies have no zero-point or thermal part, and no spin–orbit coupling. The cell is neutral, and the surface has no defects but those named."}, "known_errors": ["No measurement on a strained, capped, alloyed or partly covered metal was compared. Against 87 measured barriers on flat faces, mostly of metals, r²SCAN+rVV10's median error is 26% (0.08 eV), more often too high than too low, which misses our mark of 20%. Between cases that share an adatom or a substrate and differ by over 0.1 eV, it has the right order in 169 of 186 pairs, with a mean error of 47% of the mean difference. The measurements have errors too, and those of different laboratories sometimes differ severalfold. On the 67 that all three have, the median errors are 25% in r²SCAN+rVV10, 26% in PBEsol and 19% in RPBE.", "Against 26 measured adsorption energies of metal atoms, nearly all on metals, r²SCAN+rVV10's median error is 26% (0.53 eV; always guessing the measured median gives 15%), and it binds too strongly in 21. That misses our mark of 10%.", "A harder search from other starts, begun on another potential, was made for 24 random cases of this sort. It changed none of 31 barriers by over 0.03 eV, and 2 more had a value in only one of the searches. Rearranged structures are only met by chance, and it met one over 0.1 eV below the usual search's lowest in 1 of those cases. In one its lowest site was 1.6 eV (20%) higher.", "In 15 random cases on flat metals, two more layers with a finer k-mesh and more vacuum changed barriers by a mean of 0.01 eV (2% of their mean size) and at most 0.03 eV, and adsorption energies by a mean of 0.04 eV (1% or less of their mean size) and at most 0.14 eV. In 1 case the larger cell gave no barrier. In one more the two cells' lowest sites were unlike structures, 2.8 eV apart.", "In 11 random cases on flat metals, a wider cell changed barriers by a mean of 0.01 eV (3% of their mean size) and at most 0.07 eV, and adsorption energies by a mean of 0.04 eV (1% of their mean size) and at most 0.11 eV. In one more the two cells' lowest sites were unlike structures, 1.1 eV apart."], "meanings": "An adsorption energy is from the clean slab and the free atom, and is negative where the atom binds. A barrier for hopping is the highest saddle on the lowest route that was found from the adatom's lowest site to a copy of it, less that site's energy. A structure counts as rearranged, and not as a site, if an atom of the slab has left its place, or if the adatom lies over 2 Å below where it would touch the slab from above (by covalent radii). The capping Cl isn't counted in that height, so a site may lie between the caps or under them. At a site the Cl may have moved to the next hollow, but not off the slab.", "doubts": ["Some of these results are doubtful; see the notes after them."], "energies_eV": {"adsorption energy": {"r²SCAN+rVV10": -3.745, "PBEsol": -4.406, "RPBE": -3.195}}, "not_found": ["PBEsol has no barrier for hopping in the easiest direction, as its search ended with no route whose site and highest saddle it had both matched to converged ones.", "RPBE has no barrier for hopping in the easiest direction, as its search ended with no route whose site and highest saddle it had both matched to converged ones.", "The barrier for hopping in the easiest direction isn't given in r²SCAN+rVV10, as an earlier round of the search had converged a lower route, and which is right wasn't settled."], "agreement_between_methods": ["The adsorption energy spans 1.211 eV among these 3 methods, or 32% of their mean size.", "They agree on the sign of each energy that more than one of them gives."], "sites_and_saddles_in_r²SCAN+rVV10": {"lowest site": {"nearest_neighbours_A": "1 Ru at 2.41, 1 Ru at 2.42, 1 Ru at 2.52", "height_over_the_clean_slab's_outermost_atom_A": -0.09, "most_displaced_atom_of_the_slab": "Cl, by 1.60 Å, with its neighbours 1 Ru at 2.47, 1 Ru at 2.49, 1 Ru at 2.52 Å", "adatom's_Bader_charge_e": 0.27, "adatom's_Hirshfeld_moment_muB": 2.21, "cell's_moment_muB": 4.14, "atoms_around_the_adatom_A": "Co 0.00 0.00 0.00; Ru -1.38 -0.67 -1.86; Ru 1.40 -0.65 -1.86; Ru 0.02 1.72 -1.84; Cl 0.02 3.33 0.10; Ru 0.02 -2.99 -1.85; Ru -2.69 1.66 -1.87; Ru 2.75 1.67 -1.85; Ru 0.02 0.12 -3.90; Cl 1.41 -3.80 0.08"}, "saddle of the hop, whose barrier isn't given": {"nearest_neighbours_A": "1 Cl at 2.21, 1 Ru at 2.38, 1 Ru at 2.39, 1 Ru at 2.61", "height_over_the_clean_slab's_outermost_atom_A": -0.1, "most_displaced_atom_of_the_slab": "Cl, by 1.89 Å, with its neighbours 1 Co at 2.21, 1 Ru at 2.50 Å", "adatom's_Bader_charge_e": 0.45, "adatom's_Hirshfeld_moment_muB": 2.12, "cell's_moment_muB": 4.28, "adatom's_rough_share_of_the_motion_along_the_path": 0.0, "atoms_around_the_adatom_A": "Co 0.00 0.00 0.00; Cl -1.72 -1.20 0.70; Ru 1.15 -0.95 -1.86; Ru -0.26 1.49 -1.85; Ru -1.65 -0.95 -1.79; Ru 2.40 1.40 -1.85; Ru -2.96 1.41 -1.89; Ru -0.29 -3.27 -1.87; Ru -0.28 -0.14 -3.90"}, "other site 1": {"energy_over_the_lowest_site_eV": 0.129, "nearest_neighbours_A": "1 Cl at 2.24, 2 Ru at 2.47, 1 Ru at 2.59", "height_over_the_clean_slab's_outermost_atom_A": 0.0, "most_displaced_atom_of_the_slab": "Cl, by 1.54 Å, with its neighbours 1 Ru at 2.46, 1 Ru at 2.47, 1 Ru at 2.49 Å", "adatom's_Bader_charge_e": 0.46, "adatom's_Hirshfeld_moment_muB": 2.07, "cell's_moment_muB": 3.62, "atoms_around_the_adatom_A": "Co 0.00 0.00 0.00; Cl 0.00 2.19 0.50; Ru -1.38 0.54 -1.98; Ru 1.38 0.54 -1.98; Ru 0.00 -1.72 -1.93; Ru 0.00 2.86 -1.92; Ru -2.69 -1.74 -1.96; Ru 2.70 -1.74 -1.96"}, "other site 2": {"energy_over_the_lowest_site_eV": 0.137, "nearest_neighbours_A": "1 Ru at 2.41, 1 Ru at 2.44, 1 Ru at 2.52", "height_over_the_clean_slab's_outermost_atom_A": -0.07, "most_displaced_atom_of_the_slab": "Cl, by 1.60 Å, with its neighbours 1 Ru at 2.46, 1 Ru at 2.47, 1 Ru at 2.51 Å", "adatom's_Bader_charge_e": 0.27, "adatom's_Hirshfeld_moment_muB": 2.2, "cell's_moment_muB": 4.55, "atoms_around_the_adatom_A": "Co 0.00 0.00 0.00; Ru -1.33 -0.67 -1.90; Ru 1.39 -0.68 -1.88; Ru 0.03 1.70 -1.86; Cl 0.03 3.29 0.08; Ru 0.04 -3.02 -1.87; Ru -2.67 1.63 -1.89; Ru 2.76 1.65 -1.88; Ru 0.04 0.10 -3.92; Cl 1.42 -3.83 0.06; Cl 4.09 0.88 0.06"}, "other site 3": {"energy_over_the_lowest_site_eV": 0.198, "nearest_neighbours_A": "1 Cl at 2.27, 1 Ru at 2.46, 1 Ru at 2.47, 1 Ru at 2.54", "height_over_the_clean_slab's_outermost_atom_A": -0.05, "most_displaced_atom_of_the_slab": "Cl, by 1.60 Å, with its neighbours 1 Ru at 2.46, 1 Ru at 2.47, 1 Ru at 2.50 Å", "adatom's_Bader_charge_e": 0.45, "adatom's_Hirshfeld_moment_muB": 2.08, "cell's_moment_muB": 3.88, "atoms_around_the_adatom_A": "Co 0.00 0.00 0.00; Cl -1.94 1.03 0.55; Ru -1.18 -0.91 -1.95; Ru 0.20 1.52 -1.93; Ru 1.49 -0.87 -1.87; Ru -2.48 1.43 -1.88; Ru 2.89 1.45 -1.89; Ru 0.20 -3.24 -1.90; Ru 0.20 -0.12 -3.97"}}, "in_the_other_searches": {"PBEsol": {"lowest site": {"nearest_neighbours_A": "2 Ru at 2.30, 1 Ru at 2.39", "size_of_the_adatom's_moment_muB": 1.76}}, "RPBE": {"lowest site": {"nearest_neighbours_A": "2 Ru at 2.37, 1 Ru at 2.48", "size_of_the_adatom's_moment_muB": 1.98}}}, "clean_surface": {"work_function_eV": {"r²SCAN+rVV10": 4.89, "PBEsol": 4.73, "RPBE": 4.76}, "largest_Hirshfeld_moment_of_an_atom_muB": {"r²SCAN+rVV10": 0.2, "PBEsol": 0.0, "RPBE": 0.0}}, "free_atom": {"moment_muB": {"r²SCAN+rVV10": 3.0, "PBEsol": 3.0, "RPBE": 3.0}}, "notes_on_the_results": {"doubts": ["The search in r²SCAN+rVV10, PBEsol and RPBE stopped at its limit of paths or time, with rival routes untraced, so a barrier may be too high.", "The search met a structure in which the atom has gone beneath the surface, or displaced or reacted with its atoms, and which is 0.16 eV lower in RPBE. So any barriers are those of a metastable adatom, and the barrier to that structure, which wasn't calculated, may be lower.", "The clean slab is magnetic in r²SCAN+rVV10 (up to 0.20 μB on an atom), but not in PBEsol and RPBE. That magnetism may be an error of the functional, which its values then carry."]}, "run_times": ["r²SCAN+rVV10 relaxation of a bulk metal in the DFT code (2 atoms): 12 s on 8 vCPUs (AMD EPYC).", "r²SCAN+rVV10 relaxation of a clean slab (68 atoms): 902 s on 16 vCPUs (AMD EPYC).", "search for sites and paths on the learned potential PET-OMat-S v1.0.0 (69 atoms): 1,914 s on 8 vCPUs (AMD EPYC).", "r²SCAN+rVV10 single points that steer the search in the DFT code, 77 runs (69 atoms): 177 to 1,441 s each on 16 vCPUs (AMD EPYC, AMD EPYC 9755, Intel Xeon, Intel Xeon 6975P-C).", "search for sites and paths on the learned potential PET-OMat-S v1.0.0, corrected to the DFT points so far, 19 runs (69 atoms): 2,715 to 19,938 s each on 16 vCPUs (AMD EPYC, Intel Xeon).", "r²SCAN+rVV10 points that settle a minimum, and its search for lower states, in the DFT code, 8 runs (69 atoms): 1,040 to 3,590 s each on 16 vCPUs (AMD EPYC, Intel Xeon).", "r²SCAN+rVV10 points that settle a saddle, and its search for lower states, in the DFT code, 15 runs (69 atoms): 934 to 5,338 s each on 16 vCPUs (AMD EPYC, Intel Xeon).", "r²SCAN+rVV10 single points that steer the search in the DFT code, 56 runs (69 atoms): 15 to 35 s each on one H100.", "r²SCAN+rVV10 points that settle a saddle, and its search for lower states, in the DFT code, 12 runs (69 atoms): 55 to 106 s each on one H100.", "r²SCAN+rVV10 points that settle a minimum, and its search for lower states, in the DFT code, 4 runs (69 atoms): 51 to 76 s each on one H100.", "r²SCAN+rVV10 single point of a clean slab, with the search for lower states, in the DFT code (68 atoms): 1,464 s on 16 vCPUs (AMD EPYC).", "r²SCAN+rVV10 states of a free atom in the DFT code (1 atoms): 152 s on 8 vCPUs (AMD EPYC).", "PBEsol relaxation of a bulk metal in the DFT code (2 atoms): 8 s on 8 vCPUs (AMD EPYC).", "PBEsol relaxation of a clean slab, 2 runs (68 atoms): 28 to 313 s each on 16 vCPUs (Intel Xeon).", "PBEsol single point of a clean slab, with the search for lower states, in the DFT code (68 atoms): 631 s on 16 vCPUs (Intel Xeon).", "PBEsol states of a free atom in the DFT code (1 atoms): 26 s on 8 vCPUs (AMD EPYC).", "PBEsol points that settle a minimum, and its search for lower states, in the DFT code, 3 runs (69 atoms): 37 to 58 s each on one H100.", "PBEsol points that settle a saddle, and its search for lower states, in the DFT code, 4 runs (69 atoms): 30 to 38 s each on one H100.", "PBEsol single points that steer the search in the DFT code, 12 runs (69 atoms): 13 to 21 s each on one H100.", "RPBE relaxation of a bulk metal in the DFT code (2 atoms): 8 s on 8 vCPUs (AMD EPYC).", "RPBE relaxation of a clean slab, 2 runs (68 atoms): 29 to 333 s each on 16 vCPUs (Intel Xeon).", "RPBE single point of a clean slab, with the search for lower states, in the DFT code (68 atoms): 329 s on 16 vCPUs (Intel Xeon 6975P-C).", "RPBE states of a free atom in the DFT code (1 atoms): 30 s on 8 vCPUs (AMD EPYC).", "RPBE points that settle a minimum, and its search for lower states, in the DFT code, 3 runs (69 atoms): 33 to 82 s each on one H100.", "RPBE points that settle a saddle, and its search for lower states, in the DFT code, 4 runs (69 atoms): 36 to 68 s each on one H100.", "RPBE single points that steer the search in the DFT code, 12 runs (69 atoms): 13 to 24 s each on one H100.", "r²SCAN+rVV10 relaxation of a clean slab (68 atoms): 17 s on one H100.", "r²SCAN+rVV10 single point of a clean slab, with the search for lower states, in the DFT code (68 atoms): 46 s on one H100.", "PBEsol relaxation of a clean slab (68 atoms): 12 s on one H100.", "PBEsol single point of a clean slab, with the search for lower states, in the DFT code (68 atoms): 20 s on one H100.", "RPBE relaxation of a clean slab (68 atoms): 12 s on one H100.", "RPBE single point of a clean slab, with the search for lower states, in the DFT code (68 atoms): 18 s on one H100."]}